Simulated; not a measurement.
{"formula": "CaZnP2O7", "space_group": "P2_1/c", "property": "relaxed structure and formation energy", "method": {"name": "r²SCAN", "program": "dft", "known_error": "On oxides and halides in our tests, it missed measured formation enthalpies by 0.07 eV per atom and volumes by 1% on average. Its competing phases and elements may have used any of our builds. Put on one zero, their energies agreed within 0.13 meV per atom in nine of ten, but about one magnetic run in fifty ended in another state."}, "notes": ["A learned potential took the relaxation's first steps, and DFT finished it. No distortion of lower symmetry was looked for, except any that an order of spins or orbitals brings, so the crystal may be unstable against one.", "The hull is built from a list of measured and predicted phases of these elements, in the same method. Most of those were relaxed by a learned potential and then loosely by DFT, which in a few left the potential's cell as it was.", "A label such as P1 counts that element's sites, in the structure's order.", "The formation energy is relative to fcc Ca, hcp Zn, black P (measured enthalpies usually start from red P or else from white P, which lies higher) and O₂ molecules.", "Our list of phases has no other structure of this formula, so none was compared.", "The gap in r²SCAN is typically 20 to 30% too narrow, by our tests."], "values": {"formation_energy_eV_per_atom": -2.605, "energy_above_hull_meV_per_atom": 0, "cohesive_energy_eV_per_atom": 5.35, "band_gap_eV": 5.39, "gap_is_direct": true, "least_direct_gap_eV": 5.39, "density_g_per_cm3": 3.52, "volume_Å3_per_atom": 11.98, "magnetic_order": "none", "dimensions_of_bonding": 3, "is_polar": false, "nearest_neighbours_Å": {"P–O": 1.51, "Zn–O": 1.98, "Ca–O": 2.37}, "neighbours": {"Ca": "8 O at 2.37 to 2.80 Å", "Zn": "5 O at 1.98 to 2.16 Å [distorted ZnO₅ square pyramid]", "P1 and P2": "4 O at 1.51 to 1.60 Å", "O1, O3, O6 and O7": "1 P at 1.52 to 1.53 Å, 1 Zn at 1.98 to 2.06 Å (P–O–Zn 118 to 132°) and 1 Ca at 2.43 to 2.66 Å", "O2": "1 P at 1.51 Å and 2 Ca at 2.41 and 2.44 Å", "O4": "1 P at 1.52 Å, 1 Zn at 2.16 Å and 2 Ca at 2.37 and 2.80 Å", "O5": "2 P at 1.60 Å (126° apart)"}, "shortest_distances_of_other_pairs_Å": {"Ca–Zn": 3.49, "Zn–Zn": 3.93}, "lowest_mixture_of_other_formulas": [{"formula": "Ca2P2O7", "space_group": "P4_1", "share_of_atoms": 0.5, "formation_energy_eV_per_atom": -3.003}, {"formula": "Zn2P2O7", "space_group": "Pbcm", "share_of_atoms": 0.5, "formation_energy_eV_per_atom": -2.188, "structure_is_from": "the Materials Project"}], "energy_above_that_mixture_meV_per_atom": -9}, "structure": {"cell": {"a": 5.189, "b": 8.06, "c": 13.542, "beta": 111.46}, "sites": [["Ca", "4e", 0.0163, 0.1824, 0.2261], ["Zn", "4e", 0.2752, 0.6445, 0.6022], ["P", "4e", 0.3329, 0.208, 0.0222], ["P", "4e", 0.4264, 0.0238, 0.6698], ["O", "4e", 0.1138, 0.1942, 0.9112], ["O", "4e", 0.1979, 0.0417, 0.7136], ["O", "4e", 0.2518, 0.106, 0.102], ["O", "4e", 0.3105, 0.6174, 0.7657], ["O", "4e", 0.3155, 0.1009, 0.5524], ["O", "4e", 0.3707, 0.6705, 0.468], ["O", "4e", 0.4971, 0.1544, 0.3425]], "relaxed_in": "r²SCAN", "before_relaxation": {"source": "a guess, made by putting other elements into another crystal's structure, and relaxing or resizing it with learned potentials", "space_group": "P2_1/c", "cell": {"a": 5.2, "b": 8.079, "c": 13.602, "beta": 111.62}, "sites": [["Ca", "4e", 0.0178, 0.1842, 0.2268], ["Zn", "4e", 0.2748, 0.6443, 0.602], ["P", "4e", 0.3335, 0.2081, 0.0224], ["P", "4e", 0.425, 0.0236, 0.67], ["O", "4e", 0.1136, 0.1956, 0.9117], ["O", "4e", 0.1961, 0.0408, 0.7133], ["O", "4e", 0.2543, 0.1057, 0.102], ["O", "4e", 0.3115, 0.6162, 0.7648], ["O", "4e", 0.3155, 0.1013, 0.5534], ["O", "4e", 0.3712, 0.6708, 0.4685], ["O", "4e", 0.4986, 0.1545, 0.3421]]}}, "notes_on_the_results": {"notes": ["Through its 8 O, Ca shares edges with 2 Ca, 2 Zn and 1 P, and corners with 2 Zn and 6 P. Through its 5 O, Zn shares edges with 2 Ca, and corners with 2 Ca and 5 P. Through its 4 O, P1 shares corners with 3 Ca, 3 Zn and 1 P (P–O–P 126°). Through its 4 O, P2 shares an edge with 1 Ca, and corners with 3 Ca, 2 Zn and 1 P (P–O–P 126°).", "The Zn₂P₂O₇ in the mixture lies 3 meV per atom below a measured form, which is in space group C2/c (COD 2310787).", "The relaxed crystal is itself among the listed phases, one built by analogy with a form of SrZnP₂O₇.", "No moments survive from a start with parallel spins.", "The band gap is direct, at Γ."]}, "run_times": {"relaxation_and_ground_state": ["The learned potential PET-MAD, first guess at the structure, which DFT may not use (44 atoms): 18 s on 4 vCPUs (AMD EPYC).", "r²SCAN single point, 2 runs (44 atoms): 17 s (24 k-points, spin-polarised) and 21 s (72 k-points) on 16 vCPUs (AMD EPYC).", "r²SCAN relaxation (44 atoms, 24 k-points, 6 steps): 15 s on 16 vCPUs (AMD EPYC).", "r²SCAN single point with band energies, 2 runs (44 atoms, 24 k-points): 12 s (bands at 5 k-points) and 26 s (bands at 50 k-points) on 16 vCPUs (AMD EPYC).", "Together these used 25 vCPU-minutes."]}}